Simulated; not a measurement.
{"formula": "C16H12CdN10S2", "space_group": "P-1", "property": "band gap under pressure", "method": {"name": "r²SCAN+rVV10, from cells of slightly less and more volume with the shape and atoms relaxed, at 0 K", "program": "dft", "known_error": "In our tests of r²SCAN on nine mostly stiff crystals without moments, the gap's dE/d ln V was on average 1.0 eV from the measured one and its dE/dP 7 meV per GPa, though a soft crystal's error per GPa can be many times that."}, "notes": ["Its molecules, chains or layers are only weakly bound to one another, so the modulus, and any slope per GPa, is rough.", "The remaining notes are on the crystal's structure and ground state.", "The gap in r²SCAN+rVV10 is typically 20 to 30% too narrow, by our tests."], "caution": "Some of these results are doubtful; see the notes after them.", "values": {"gap_slope_with_pressure_meV_per_GPa": -82.7, "gap_slope_with_log_volume_eV": 1.14, "least_direct_gap_slope_with_log_volume_eV": 0.89, "hydrostatic_bulk_modulus_GPa": 13.8}, "structure": {"cell": {"a": 5.705, "b": 8.156, "c": 10.17, "alpha": 86.59, "beta": 80.99, "gamma": 90.79}, "sites": [["Cd", "1a", 0, 0, 0], ["C", "2i", 0.0106, 0.596, 0.6704], ["C", "2i", 0.0628, 0.3509, 0.8174], ["C", "2i", 0.0883, 0.2013, 0.4866], ["C", "2i", 0.1413, 0.7881, 0.4447], ["C", "2i", 0.158, 0.3003, 0.3714], ["C", "2i", 0.2408, 0.5034, 0.1134], ["C", "2i", 0.2921, 0.6766, 0.4944], ["C", "2i", 0.4615, 0.0542, 0.1632], ["N", "2i", 0.0519, 0.723, 0.0733], ["N", "2i", 0.0503, 0.5097, 0.213], ["N", "2i", 0.2293, 0.5816, 0.6064], ["N", "2i", 0.2447, 0.6303, 0.0282], ["N", "2i", 0.2895, 0.0722, 0.1149], ["H", "2i", 0.2015, 0.8633, 0.3539], ["H", "2i", 0.2137, 0.1183, 0.5232], ["H", "2i", 0.2205, 0.3087, 0.7579], ["H", "2i", 0.338, 0.2997, 0.3186], ["H", "2i", 0.3665, 0.4051, 0.1051], ["H", "2i", 0.4709, 0.66, 0.4427], ["S", "2i", 0.3023, 0.9634, 0.7658]], "relaxed_in": "r²SCAN+rVV10", "starting_structure": "a measured one from the Crystallography Open Database"}, "ground_state": {"method": "r²SCAN+rVV10", "program": "dft", "energy_above_hull_meV_per_atom": 259, "band_gap_eV": 3.28, "magnetic_order": "none"}, "notes_on_the_results": {"notes": ["With 2% less and more volume (steps of 0.02 in ln V), and the shape and atoms relaxed, the pressure changes by +0.30 and −0.26 GPa, which is a bulk modulus of 13.8 GPa. Each 1% of volume changes a by 0.20%, b by 0.41% and c by 0.39%, and the angles too.", "The r²SCAN+rVV10 gap changes by −24 meV when squeezed and by +22 meV when stretched, so dE/d ln V is 1.14 eV and dE/dP is −82.7 meV per GPa.", "The least direct gap changes by −20 meV when squeezed and by +16 meV when stretched, so its dE/d ln V is 0.89 eV and its dE/dP is −64.5 meV per GPa.", "A slope of under 1 eV in the volume is within the method's error, so even its sign is unsure.", "The remaining notes are on the crystal's structure and ground state.", "Its volume ends 5% smaller than in the measured structure from which it began. The calculation leaves out thermal and zero-point expansion."]}, "run_times": {"this_property": ["r²SCAN+rVV10 relaxation in a fixed cell, 11 runs (41 atoms, 90 k-points): from 22 s (1 step) to 87 s (10 steps) on 16 vCPUs (AMD EPYC), summing to 10 min.", "r²SCAN+rVV10 single point with band energies, 3 runs (41 atoms, 24 k-points, bands at 37 k-points): 11 to 13 s each on 16 vCPUs (AMD EPYC), summing to 36 s.", "Together these used 2.9 vCPU-hours."]}}